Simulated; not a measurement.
{"formula": "PrAs", "space_group": "Fm-3m", "property": "relaxed structure and ground state", "method": {"name": "AM05", "program": "VASP 6.6.1", "in_general": "The crystal is relaxed with density functional theory in VASP, a plane-wave PAW code, using AM05, a GGA functional, with spin. DFT starts from a learned potential's guess (PET-MAD or PET-OMat) where that lies near the starting structure, and from the starting structure too where the guess goes far. A few collinear magnetic orders are tried wherever a moment survives, and the relaxation keeps the starting symmetry unless such an order lowers it. All this is at 0 K, for perfectly ordered crystals, without zero-point energy, spin–orbit coupling, a Hubbard U or long-range dispersion forces. VASP gives the energies, forces and stresses, and our own optimiser moves the atoms and the cell, with the stress corrected for the finite cutoff.", "caveats": ["Holding 4f in the core can leave false steps in formation energy against La and Lu, which keep it in the valence. We haven't measured them in AM05. A frozen 4f shell overstates the lanthanides' contraction. In our r²SCAN tests against measured cells, insulators' volumes were typically 2% too large with Pr or Nd and 1 to 2% too small with Dy to Tm, against 0.5% too large with Y, La or Lu.", "Our PAW files hold the 4f electrons of Pr in the core, as those of a trivalent ion, so its 4f moments and levels are left out unless a method treats that shell by name."]}, "notes": ["Pr is calculated as trivalent, with its 4f electrons held in the core, so their moment and levels are left out.", "Holding 4f in the core can leave false steps in formation energy against La and Lu, which keep it in the valence. We haven't measured them in AM05. A frozen 4f shell overstates the lanthanides' contraction. In our r²SCAN tests against measured cells, insulators' volumes were typically 2% too large with Pr or Nd and 1 to 2% too small with Dy to Tm, against 0.5% too large with Y, La or Lu."], "values": {"volume_Å3_per_atom": 27.07, "density_g_per_cm3": 6.62, "formation_energy_eV_per_atom": -1.486, "band_gap_eV": 0.0, "magnetic_order_without_4f_moments": "none"}, "structure": {"cell": {"a": 6.005}, "sites": [["Pr", "4a", 0, 0, 0], ["As", "4b", 0.5, 0.5, 0.5]], "relaxed_in": "AM05", "starting_structure": "a measured one from the Crystallography Open Database", "before_relaxation": {"space_group": "Fm-3m", "cell": {"a": 5.997}, "sites": [["Pr", "4a", 0, 0, 0], ["As", "4b", 0.5, 0.5, 0.5]]}}, "measured": ["Measured at an unlisted temperature: a = 5.997 Å (Wyckoff, Crystal Structures, volume 1, 1963; COD 9008698). The relaxed volume is 0.4% larger."], "notes_on_the_results": {"notes": ["Relaxed PrAs: space group Fm-3m, 2 atoms in the primitive cell, 27.07 Å³ per atom, 6.62 g/cm³", "Neighbours: Pr has 6 As at 3.00 Å [PrAs₆ octahedron]. As has 6 Pr at 3.00 Å.", "Formation energy: −1.486 eV per atom, from double hcp Pr (space group P6_3/mmc) and grey As (space group R-3m).", "Magnetism: no moments. No lower state came from starting with parallel spins. Pr's 4f moment is left out, since its 4f electrons are held in the core.", "Band gap (AM05): none, so it is a metal. Its electrons could fill whole bands, but these overlap the next by at least 0.77 eV. The density of states at the Fermi level, averaged over about 0.1 eV, is 0.13 per eV per atom."]}, "run_times": {"this_calculation": ["VASP, AM05 single point, 3 runs (2 atoms, light settings): from 8 s (9×9×9 k-mesh) to 10 s (9×9×9 k-mesh, spin-polarised) on 16 vCPUs (AMD EPYC), summing to 27 s.", "The learned potential PET-OMat, finite-difference Hessian to precondition DFT's relaxation, 2 runs (2 atoms): 12 to 13 s each on 4 vCPUs (AMD EPYC).", "VASP, AM05 relaxation, 2 runs (2 atoms, 3 steps): 25 s (1,024 k-points) and 36 s (2,000 k-points) on 16 vCPUs (AMD EPYC).", "VASP, AM05 single point with band energies (2 atoms, 9×9×9 k-mesh, bands at 83 k-points): 15 s on 16 vCPUs (AMD EPYC).", "Together these used 29 vCPU-minutes."]}}